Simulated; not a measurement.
{"formula": "LuNi4Au", "space_group": "F-43m", "property": "Mössbauer parameters", "of": {"nucleus": "197Au"}, "method": {"name": "r²SCAN", "program": "dft", "known_error": "In our tests on ten salts, and no alloy, its splittings missed the measured ones by 0.4 mm/s on average, and by as much where they were small."}, "notes": ["The parameters are for atoms at rest. They are calculated with harder PAW data than usual. Velocities are for the γ ray of 77.3 keV.", "The hyperfine field rests on the calculated magnetic order, leaves out its orbital and dipolar parts, which can be as large, and isn't given as a value. It has hardly been tested at this nucleus, and may be several times off.", "The line was fitted to shifts from −1.47 to +2.45 mm/s, so one outside that range may be further off.", "The values leave out spin–orbit coupling."], "caution": "The crystal's structure or ground state is in some doubt; see the notes after the results.", "values": {"sites": {"Au": {"isomer_shift_mm_per_s": null, "quadrupole_splitting_mm_per_s": 0, "contact_hyperfine_field_T": null}}}, "structure": {"cell": {"a": 6.855}, "sites": [["Lu", "4a", 0, 0, 0], ["Ni", "16e", 0.6242, 0.6242, 0.6242], ["Au", "4c", 0.25, 0.25, 0.25]], "relaxed_in": "r²SCAN", "starting_structure": "a calculated one from the Materials Project"}, "ground_state": {"method": "r²SCAN", "program": "dft", "energy_above_hull_meV_per_atom": 4, "magnetic_order": "ferromagnetic"}, "notes_on_the_results": {"notes": ["At Au the isomer shift comes out as +2.88 mm/s.", "At Au the calculation gives a contact hyperfine field of +34.5 T, counted as positive along the crystal's net spin moment.", "By Löwdin's projections, Au's d orbitals hold 9.63 electrons. These counts move charge from anions to cations, so they compare only between sites with like neighbours, and to about 0.03 electron.", "The isomer shift is against a source in Pt, from the density at the nucleus by a straight line that is fitted to the measured shifts of 12 sites. It misses those by nearly a fifth of their range, so the shift isn't given as a value.", "The remaining notes are on the crystal's structure and ground state.", "DFT often gives a metal weak moments that the real one lacks, so this one's may not be real."]}, "run_times": {"this_property": ["r²SCAN single point with electric field gradients (6 atoms, 17×17×17 k-mesh, spin-polarised, 800 eV cutoff): 54 s on 16 vCPUs (AMD EPYC).", "r²SCAN single point with electric field gradients (6 atoms, 13×13×13 k-mesh, spin-polarised, 800 eV cutoff): 98 s on 4 vCPUs (AMD EPYC).", "r²SCAN single point (6 atoms, 10×10×10 k-mesh, spin-polarised): 51 s on 4 vCPUs (AMD EPYC).", "Together these used 24 vCPU-minutes."]}}